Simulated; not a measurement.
{"formula": "Hf2ZrNiRh2Al3", "space_group": "Amm2", "property": "orbital make-up of the electronic states", "method": {"name": "r²SCAN, with Löwdin's projections of the states", "program": "our DFT code", "known_error": "In our tests on 61 crystals, our DFT code and VASP agreed within 0.05 eV on a centre and 1 point on a share nine times in ten, but another choice of orbitals often changes a share by 10 to 60% of itself, and typically moves a centre by 0.1 eV, or by 0.3 for an early metal's d and 0.7 for a metal's p."}, "notes": ["Our DFT code projects the states on free atoms' orbitals, made orthogonal by Löwdin's method, and our own script averages over energy, so counts and shares are approximate.", "A shell's centre is the mean energy of the middle 80% of its filled states, over all its element's atoms, and its marks are the means around their 10% and 90% points. Its count includes its share of the bonds, so a formally empty shell has one too.", "Energies are from the Fermi level, and states are counted down to −12 eV, or −17 for Hf 5d, Zr 4d and Al 3p. A shell may have gaps between its marks, so its centre is a mean and needn't be a level. Weight in a distant band can pull a mark far out, and the centre too.", "Densities of states are of both spins, and are converged to about 5%, except beside narrow peaks and in dips. Those at the Fermi level are averaged over about 0.1 eV, so beside a steep edge they take in its tail.", "The rest of the states lies in shells that aren't named, such as most elements' outer s, or in no orbital, as between the atoms. Most metals' empty p shells aren't projected on, so their neighbours' counts and shares take in part of that weight.", "These states are calculated without spin–orbit coupling, which would split Hf 5d."], "values": {"filled_shells": {"Hf 5d": {"electrons_per_atom": 2.9, "centre_eV": -2.67, "lower_mark_eV": -5.3, "upper_mark_eV": -0.4}, "Zr 4d": {"electrons_per_atom": 3.0, "centre_eV": -2.5, "lower_mark_eV": -5.1, "upper_mark_eV": -0.4}, "Ni 3d": {"electrons_per_atom": 8.9, "centre_eV": -2.31, "lower_mark_eV": -3.4, "upper_mark_eV": -1.2}, "Rh 4d": {"electrons_per_atom": 8.3, "centre_eV": -3.19, "lower_mark_eV": -4.5, "upper_mark_eV": -1.7}, "Al 3p": {"electrons_per_atom": 2.4, "centre_eV": -3.09, "lower_mark_eV": -6.4, "upper_mark_eV": -0.5}}, "states_at_the_fermi_level_per_eV_per_atom": 0.49, "mean_states_per_eV_per_atom_in_ranges_from_the_fermi_level": {"−1.5 to 0 eV": 0.62, "−0.3 to 0 eV": 0.51, "0 to 0.3 eV": 0.47, "0 to 1.5 eV": 0.5}, "shares_at_the_fermi_level_percent": {"Al 3p": 26, "Hf 5d": 24, "Rh 4d": 18, "Zr 4d": 14, "Ni 3d": 9, "the rest": 10}, "states_at_the_fermi_level_per_eV_per_atom_of_its_element": {"Hf 5d": 0.54, "Zr 4d": 0.62, "Ni 3d": 0.39, "Rh 4d": 0.4, "Al 3p": 0.38}}, "structure": {"cell": {"a": 3.425, "b": 12.27, "c": 7.055}, "sites": [["Hf", "4d", 0, 0.2022, 0], ["Zr", "2a", 0, 0, 0.3927], ["Ni", "2a", 0, 0, 0.7995], ["Rh", "4e", 0.5, 0.1679, 0.2975], ["Al", "2b", 0.5, 0, 0.0438], ["Al", "4e", 0.5, 0.1234, 0.6757]], "relaxed_in": "r²SCAN", "starting_structure": "a calculated one from the Open Quantum Materials Database"}, "ground_state": {"method": "r²SCAN", "program": "our DFT code", "energy_above_hull_meV_per_atom": 1, "magnetic_order": "none"}, "notes_on_the_results": {"notes": ["Within 1.5 eV of the Fermi level the density of states, per eV and atom and averaged over about 0.1 eV, is highest (0.88) at +1.30 eV. Within 1.5 eV of the Fermi level it is lowest (0.22) at +0.45 eV."]}, "run_times": {"this_property": ["Our DFT code, r²SCAN single point with density of states (9 atoms, 360 k-points, 2,299-point k-mesh for the density of states): 73 s on 16 vCPUs (AMD EPYC)."]}}